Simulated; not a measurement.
{"formula": "Ag2CdSiTe4", "space_group": "I-42m", "property": "surface energy and band edges", "of": {"face": "(1 1 2)", "terminations": ["half a plane of Te, with Ag2CdSi at 2.53 Å beneath it as cut", "half a plane of Te, with 2 Te at 0.21 Å beneath it as cut"]}, "method": {"name": "r²SCAN+rVV10 on a slab", "program": "dft"}, "notes": ["The cut leaves half of one plane on each side, and a face that ends in a whole plane can have very different values.", "The cut breaks 4.4 Ag–Te (2.75 Å), 2.2 Cd–Te (2.86 Å) and 0.7 Si–Te (2.53 Å) bonds per nm², for the two new faces together.", "The slab's two sides differ, so its energy and stress are their means, and any pair of numbers is in the order of the terminations.", "The slab is bare and stoichiometric. A learned potential (PET-OMat) chose its cut.", "The values leave out spin–orbit coupling.", "The remaining notes are on the crystal's structure and ground state.", "r²SCAN+rVV10 puts Cu's and Ag's filled d levels too high, so such a compound's gap is typically 0.6 to 1.1 eV too narrow, and can close.", "With spin–orbit coupling a gap in r²SCAN+rVV10 is usually too narrow, so it needn't be nearer the real one than the gap without."], "caution": "Some of these results are doubtful; see the notes after them.", "values": {"mean_surface_energy_J_per_m2": null, "ionisation_energy_eV": null, "electron_affinity_eV": null}, "structure": {"cell": {"a": 6.269, "c": 12.613}, "sites": [["Ag", "4d", 0, 0.5, 0.25], ["Cd", "2a", 0, 0, 0], ["Si", "2b", 0, 0, 0.5], ["Te", "8i", 0.2276, 0.2276, 0.3785]], "relaxed_in": "r²SCAN+rVV10", "starting_structure": "a calculated one, made by putting other elements into a structure from the Materials Project or the Crystallography Open Database and relaxing it with the learned potential PET-OMat", "slab": {"atoms": 80, "thickness_A": 18.1, "surface_cell": {"a": 8.87, "b": 15.42, "gamma": 90.0}}}, "ground_state": {"method": "r²SCAN+rVV10", "program": "dft", "energy_above_hull_meV_per_atom": 13, "magnetic_order": "none"}, "notes_on_the_results": {"notes": ["As cut, the slab seems to have an electric field inside, from a polar cut or from charge that passes between its sides, and it wasn't relaxed. Another termination of this face needn't have one. Such a field tilts a slab's levels, and makes its energy depend on its thickness. So its figures are unreliable, and none is given as a value."], "on_the_method": {"known_error": "None applies, since it gives no value."}}, "run_times": {"this_property": ["The learned potential PET-OMat, first guess at the structure, which DFT may not use (8 atoms): 7 s on 4 vCPUs (AMD EPYC).", "The learned potential PET-OMat, screening and relaxations of candidate slabs, 3 runs (at most 128 atoms): from 50 s (1 face) to 3.1 min (13 faces) on 16 vCPUs, summing to 5.8 min.", "r²SCAN+rVV10 relaxation in a fixed cell (16 atoms, 16 k-points, cell with vacuum, 5 steps): 62 s on 4 vCPUs (Intel Xeon 6975P-C).", "r²SCAN+rVV10 relaxation in a fixed cell, 6 runs (cell with vacuum): from 35 s (24 atoms, 16 k-points, 6 steps) to 3.2 min (64 atoms, 6 k-points, 7 steps) on 16 vCPUs (AMD EPYC), summing to 11 min.", "r²SCAN+rVV10 single point, 8 runs: from 23 s (16 atoms, 9 k-points, cell with vacuum) to 65 s (16 atoms, 80 k-points) on 4 vCPUs, summing to 5.9 min.", "r²SCAN+rVV10 single point, 16 runs: from 15 s (24 atoms, 25 k-points, cell with vacuum) to 6.0 min (80 atoms, 28 k-points, cell with vacuum) on 16 vCPUs (AMD EPYC), summing to 32 min.", "r²SCAN+rVV10 single point with band energies, 3 runs (cell with vacuum): from 37 s (24 atoms, 25 k-points, bands at 16 k-points) to 6.9 min (64 atoms, 12 k-points, bands at 17 k-points) on 16 vCPUs (AMD EPYC), summing to 9.3 min.", "r²SCAN+rVV10 single point with band energies (8 atoms, 75 k-points, bands at 1 k-point): 9 s on 4 vCPUs (AMD EPYC).", "HSE06 single point with band energies (8 atoms, 75 k-points, bands at 2 k-points): 43 s on 16 vCPUs (AMD EPYC).", "HSE06 single point, 3 runs: from 30 s (8 atoms, 75 k-points) to 18 min (24 atoms, 6 k-points, cell with vacuum) on 16 vCPUs (AMD EPYC), summing to 22 min.", "HSE06 single point (48 atoms, 6 k-points, cell with vacuum): 39 min on 32 vCPUs (AMD EPYC).", "Together these used 43 vCPU-hours.", "These runs were for 5 cuts of its faces together."]}}